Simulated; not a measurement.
{"formula": "BaAu2Ga5", "space_group": "C2/m", "property": "orbital make-up of the electronic states", "method": {"name": "r²SCAN, with Löwdin's projections of the states", "program": "our DFT code", "known_error": "In our tests on 61 crystals, our DFT code and VASP agreed within 0.05 eV on a centre and 1 point on a share nine times in ten, but another choice of orbitals often changes a share by 10 to 60% of itself, and typically moves a centre by 0.1 eV, or by 0.3 for an early metal's d and 0.7 for a metal's p."}, "notes": ["Our DFT code projects the states on free atoms' orbitals, made orthogonal by Löwdin's method, and our own script averages over energy, so counts and shares are approximate.", "A shell's centre is the mean energy of the middle 80% of its filled states, over all its element's atoms, and its marks are the means around their 10% and 90% points. Its count includes its share of the bonds, so a formally empty shell has one too.", "Energies are from the Fermi level, and states are counted down to −12 eV, or −17 for Ba 5p, Ga 4s and Ga 4p. A shell may have gaps between its marks, so its centre is a mean and needn't be a level. Weight in a distant band can pull a mark far out, and the centre too.", "Densities of states are of both spins, and are converged to about 5%, except beside narrow peaks and in dips. Those at the Fermi level are averaged over about 0.1 eV, so beside a steep edge they take in its tail.", "The rest of the states lies in shells that aren't named, such as most elements' outer s, or in no orbital, as between the atoms. Most metals' empty p shells aren't projected on, so their neighbours' counts and shares take in part of that weight.", "The empty d shell of Ba is projected on for the shares, and not for the counts.", "The d shell of Ba is wide enough to take in part of the neighbours' states, so its weight at the Fermi level can be too high.", "These states are calculated without spin–orbit coupling, which would split Au 5d and Ba 5p."], "structure": {"cell": {"a": 11.099, "b": 7.268, "c": 4.454, "beta": 111.77}, "sites": [["Ba", "2a", 0, 0, 0], ["Au", "4i", 0.2577, 0, 0.7306], ["Ga", "2b", 0, 0.5, 0], ["Ga", "8j", 0.1389, 0.3138, 0.6516]], "relaxed_in": "r²SCAN", "starting_structure": "a calculated one from the Alexandria database"}, "values": {"filled_shells": {"Ba 5p": {"electrons_per_atom": 5.9, "centre_eV": -13.74, "lower_mark_eV": -13.9, "upper_mark_eV": -12.6}, "Au 5d": {"electrons_per_atom": 9.5, "centre_eV": -5.44, "lower_mark_eV": -6.7, "upper_mark_eV": -3.8}, "Ga 4s": {"electrons_per_atom": 1.3, "centre_eV": -6.13, "lower_mark_eV": -9.8, "upper_mark_eV": -1.6}, "Ga 4p": {"electrons_per_atom": 2.2, "centre_eV": -3.71, "lower_mark_eV": -8.7, "upper_mark_eV": -0.7}}, "states_at_the_fermi_level_per_eV_per_atom": 0.28, "mean_states_per_eV_per_atom_in_ranges_from_the_fermi_level": {"−1.5 to 0 eV": 0.36, "−0.3 to 0 eV": 0.3, "0 to 0.3 eV": 0.29, "0 to 1.5 eV": 0.29}, "shares_at_the_fermi_level_percent": {"Ga 4p": 57, "Ga 4s": 15, "Ba 5d": 12, "Au 5d": 8, "the rest": 8}, "states_at_the_fermi_level_per_eV_per_atom_of_its_element": {"Ba 5d": 0.26, "Au 5d": 0.091, "Ga 4s": 0.07, "Ga 4p": 0.26}}, "ground_state": {"method": "r²SCAN", "program": "our DFT code", "energy_above_hull_meV_per_atom": 51, "magnetic_order": "none"}, "notes_on_the_results": {"notes": ["Within 1.5 eV of the Fermi level the density of states, per eV and atom and averaged over about 0.1 eV, is highest (0.45) at −1.35 eV. Within 1.5 eV of the Fermi level it is lowest (0.19) at +1.05 eV."]}, "run_times": {"this_property": ["Our DFT code, r²SCAN single point with density of states, 2 runs (8 atoms, 324 k-points, 1,936-point k-mesh for the density of states): 27 to 34 s each on 16 vCPUs (AMD EPYC).", "Of these, the runs added for the analysis of the shells (methods run: r²SCAN) used 9.1 vCPU-minutes.", "Of these, the runs added for the analysis of the Fermi level (methods run: r²SCAN) used 7.2 vCPU-minutes.", "A calculation may also rest on runs that weren't added for it."]}}